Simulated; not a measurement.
{"series": "(CH3)3CNH*, on the clean faces of conductors", "what_changes": "the face", "about": "These values are gathered from the members' own records, and the series may have further members that aren't given here. A pair of members is compared in the methods that have both. The methods disagree on it if two put it in opposite orders, each by more than any stated margin, and it's otherwise too close to tell if one is within that margin. Signs are counted likewise. A percentage is null where the mean size is within the margin. Agreement between methods doesn't show that they're right.", "quantities": [{"quantity": "the energy of 4 CH4(g) + NH3(g) → (CH3)3CNH* + 4.5 H2(g), in eV", "methods_and_checks": ["Plane-wave PAW DFT. rev-vdW-DF2 made the structures and vibrations, from starts that learned potentials proposed, and r²SCAN+rVV10, optB88-vdW and RPBE are single points on those structures. optB88-vdW is close kin to rev-vdW-DF2, so their agreement shows little, and RPBE has no dispersion, so it binds large fragments too weakly. A star marks what is adsorbed. Each fragment is alone in its cell on a clean face, where a film that grows is crowded and rough. Energies are electronic, with no zero-point energy unless they say so. Against 9 binding energies of H, O and small molecules on Ru, Rh and Ir, derived from measurements, the mean absolute error was 0.33 eV (29% of the mean size) in rev-vdW-DF2, 0.49 (43%) in r²SCAN+rVV10, 0.33 (29%) in optB88-vdW and 0.29 (25%) in RPBE. In rev-vdW-DF2, all of them were too strong. RPBE's error is mostly that of NH₃ and two alkanes, which it binds too weakly or not at all. In rev-vdW-DF2, 7 differences between them of over 0.2 eV (0.61 on average) were 25% off, and 100% had the right sign. So rev-vdW-DF2 missed our pass mark (0.2 eV and 25%, with differences under 50% off and 85% right in sign). Trends between faces are barely tested. No measured case had a halogen, a precursor or a large ligand, or was on Mo or a compound."], "members": [{"member": "Al₃Ta(110)", "rev-vdW-DF2": 1.26, "r²SCAN+rVV10": 1.57, "optB88-vdW": 1.15, "RPBE": 2.79}, {"member": "HfN(100)", "rev-vdW-DF2": 1.28, "r²SCAN+rVV10": 1.32, "optB88-vdW": 1.07, "RPBE": 2.79}, {"member": "Mo(110)", "rev-vdW-DF2": 1.09, "r²SCAN+rVV10": 1.29, "optB88-vdW": 1.04, "RPBE": 2.97}, {"member": "Mo(111)", "rev-vdW-DF2": 1.0, "r²SCAN+rVV10": 1.11, "optB88-vdW": 0.95, "RPBE": 2.85}, {"member": "Mo(321)", "rev-vdW-DF2": 0.61, "r²SCAN+rVV10": 0.75, "optB88-vdW": 0.53, "RPBE": 2.21}, {"member": "Mo₃Si(110)", "rev-vdW-DF2": 1.53, "r²SCAN+rVV10": 1.83, "optB88-vdW": 1.46, "RPBE": 3.23}, {"member": "Mo₅Si₃(110)", "rev-vdW-DF2": 1.22, "r²SCAN+rVV10": 1.52, "optB88-vdW": 1.13, "RPBE": 3.08}, {"member": "TaSi₂(10-12)", "rev-vdW-DF2": 1.11, "r²SCAN+rVV10": 1.33, "optB88-vdW": 1.05, "RPBE": 2.87}, {"member": "TiN(100)", "rev-vdW-DF2": 2.02, "r²SCAN+rVV10": 2.15, "optB88-vdW": 1.82, "RPBE": 3.57}, {"member": "hexagonal MoSi₂(10-11)", "rev-vdW-DF2": 1.25, "r²SCAN+rVV10": 1.46, "optB88-vdW": 1.18, "RPBE": 3.12}, {"member": "tetragonal MoSi₂(110)", "rev-vdW-DF2": 1.62, "r²SCAN+rVV10": 1.93, "optB88-vdW": 1.57, "RPBE": 3.54}, {"member": "tetragonal MoSi₂(112)", "rev-vdW-DF2": 1.4, "r²SCAN+rVV10": 1.64, "optB88-vdW": 1.28, "RPBE": 2.85}, {"member": "tetragonal WSi₂(112)", "rev-vdW-DF2": 1.33, "r²SCAN+rVV10": 1.58, "optB88-vdW": 1.21, "RPBE": 2.79}, {"member": "β-Mo₂N(001)", "rev-vdW-DF2": 1.23, "r²SCAN+rVV10": 1.4, "optB88-vdW": 1.15, "RPBE": 3.33}, {"member": "ε-TaN(10-11)", "rev-vdW-DF2": 0.51, "r²SCAN+rVV10": 0.66, "optB88-vdW": 0.36, "RPBE": 2.32}], "agreement": {"margin": 0.05, "all methods but RPBE": {"on_each_member's_sign": {"agree": 15, "disagree": 0}, "on_each_pair's_order": {"agree": 89, "disagree": 1, "too_close_to_tell": 15}}, "all methods": {"on_each_member's_sign": {"agree": 15, "disagree": 0}, "on_each_pair's_order": {"agree": 70, "disagree": 23, "too_close_to_tell": 12}}, "r²SCAN+rVV10 against rev-vdW-DF2": {"on_each_member's_sign": {"agree": 15, "disagree": 0}, "on_each_pair's_order": {"agree": 90, "disagree": 1, "too_close_to_tell": 14}, "mean_difference": 0.205, "mean_absolute_difference_as_percent_of_the_mean_size": 16.7, "mean_absolute_difference_in_changes_between_members_as_percent_of_their_mean_size": 23.6}, "optB88-vdW against rev-vdW-DF2": {"on_each_member's_sign": {"agree": 15, "disagree": 0}, "on_each_pair's_order": {"agree": 90, "disagree": 1, "too_close_to_tell": 14}, "mean_difference": -0.101, "mean_absolute_difference_as_percent_of_the_mean_size": 8.2, "mean_absolute_difference_in_changes_between_members_as_percent_of_their_mean_size": 14.1}, "RPBE against rev-vdW-DF2": {"on_each_member's_sign": {"agree": 15, "disagree": 0}, "on_each_pair's_order": {"agree": 70, "disagree": 19, "too_close_to_tell": 16}, "mean_difference": 1.72, "mean_absolute_difference_as_percent_of_the_mean_size": 140.0, "mean_absolute_difference_in_changes_between_members_as_percent_of_their_mean_size": 56.5}}}]}